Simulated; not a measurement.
{"formula": "LiNbO3", "space_group": "P4mm", "property": "relaxed structure and formation energy", "method": {"name": "r²SCAN", "program": "dft", "known_error": "On oxides and halides in our tests, it missed measured formation enthalpies by 0.07 eV per atom and volumes by 1% on average. Its competing phases and elements may have used any of our builds. Put on one zero, their energies agreed within 0.13 meV per atom in nine of ten, but about one magnetic run in fifty ended in another state."}, "notes": ["A learned potential took the relaxation's first steps, and DFT finished it. No distortion of lower symmetry was looked for, except any that an order of spins or orbitals brings, so the crystal may be unstable against one.", "The hull is built from a list of measured and predicted phases of these elements, in the same method. Most of those were relaxed by a learned potential and then loosely by DFT, which in a few left the potential's cell as it was.", "In our tests the cohesive energies of 22 transition metals missed by 0.4 eV per atom on average, and a compound carries its elements' errors in proportion.", "A label such as O1 counts that element's sites, in the structure's order.", "The formation energy is relative to bcc Li, bcc Nb and O₂ molecules.", "The gap in r²SCAN is typically 20 to 30% too narrow, by our tests."], "structure": {"cell": {"a": 3.896, "c": 4.136}, "sites": [["Li", "1a", 0, 0, 0], ["Nb", "1b", 0.5, 0.5, 0.2697], ["O", "1b", 0.5, 0.5, 0.6995], ["O", "2c", 0.5, 0, 0.1786]], "relaxed_in": "r²SCAN", "before_relaxation": {"source": "a calculated one from the Open Quantum Materials Database", "space_group": "P4mm", "cell": {"a": 3.895, "c": 4.11}, "sites": [["Li", "1a", 0, 0, 0], ["Nb", "1b", 0.5, 0.5, 0.3038], ["O", "1b", 0.5, 0.5, 0.7451], ["O", "2c", 0.5, 0, 0.2102]]}}, "values": {"formation_energy_eV_per_atom": -2.711, "energy_above_hull_meV_per_atom": 86, "cohesive_energy_eV_per_atom": 6.02, "band_gap_eV": 2.44, "gap_is_direct": false, "least_direct_gap_eV": 3.13, "density_g_per_cm3": 3.91, "volume_Å3_per_atom": 12.56, "magnetic_order": "none", "dimensions_of_bonding": 3, "is_polar": true, "nearest_neighbours_Å": {"Nb–O": 1.78, "Li–O": 2.08}, "neighbours": {"Li": "4 O at 2.08 Å [LiO₄, all to one side, with angles of 83 and 138°]", "Nb": "6 O (1 at 1.78, 4 at 1.98 and 1 at 2.36 Å) [NbO₆ octahedron, uneven bonds, angles 79 to 101°]", "O1": "2 Nb at 1.78 and 2.36 Å (180° apart)", "O2": "2 Nb at 1.98 Å and 2 Li at 2.08 Å"}, "shortest_distances_of_other_pairs_Å": {"Li–Nb": 2.97, "Li–Li": 3.9, "Nb–Nb": 3.9}, "lowest_mixture_of_other_formulas": [{"formula": "LiNb3O8", "space_group": "P2_1/c", "share_of_atoms": 0.6, "formation_energy_eV_per_atom": -2.864, "structure_is_from": "the Materials Project"}, {"formula": "Li3NbO4", "space_group": "I-43m", "share_of_atoms": 0.4, "formation_energy_eV_per_atom": -2.628, "structure_is_from": "the Materials Project"}], "energy_above_that_mixture_meV_per_atom": 59}, "measured": ["Measured on LiNbO3 (R3c): band gap 4.0 eV (approximate value).", "Measured on LiNbO3 (R3c): band gap 4.0 eV (approximate).", "Measured on LiNbO3 (R3c): density 4.635 g/cm³ (single crystal, near-stoichiometric composition).", "Measured on LiNbO3 (trigonal, R3c): density 4.64 g/cm³ (X-ray density).", "Measured on LiNbO3 (point group 3m, R3c): density 4.7 g/cm³ (single crystal).", "Measured on LiNbO3 (R3c): formation enthalpy -1338 kJ/mol.", "Measured on LiNbO3 (R3c): optical gap 3.78 eV.", "Measured on LiNbO3 (R3c): smallest direct gap 4.12 eV (optical absorption).", "Measured on LiNbO3 (R3c): smallest direct gap 3.9 eV (single crystal, 298 K, direct transition).", "Measured on LiNbO3 (R3c): smallest direct gap 4.3 eV (single crystal, 298 K, direct transition).", "Measured on LiNbO3 (R3c): volume 10.55 Å³/atom (diffraction).", "Measured on LiNbO3 (R3c): volume 10.61 Å³/atom (293 K, diffraction).", "Measured on LiNbO3 (R3c): volume 10.62 Å³/atom (293 K, diffraction)."], "notes_on_the_results": {"notes": ["Through its 4 O, Li shares edges with 4 Nb, and corners with 4 Li (Li–O–Li 138°). Through its 6 O, Nb shares edges with 4 Li, and corners with 6 Nb (Nb–O–Nb 158 to 180°).", "The strongest bonds, judged by their lengths, form a three-dimensional network, which would be layers without the Nb–O bonds of 2.36 Å or more.", "The crystal lies 86 meV per atom above another structure of this formula, a measured one (COD 2101175) in space group R3c. That structure has a formation energy of −2.797 eV per atom and 10.6 Å³ per atom, and is listed with 10 atoms in its primitive cell. On its own mesh of k-points, that structure's gap is 4.0 eV in r²SCAN.", "No moments survive from a start with parallel spins.", "The band gap is indirect, from R to Γ. The least direct gap lies at Z."]}, "run_times": {"relaxation_and_ground_state": ["The learned potential PET-MAD, first guess at the structure, which DFT may not use (5 atoms): 14 s on 4 vCPUs (AMD EPYC).", "r²SCAN single point, 2 runs (5 atoms): 8 s (588 k-points) and 9 s (150 k-points, spin-polarised) on 4 vCPUs (Intel Xeon).", "r²SCAN relaxation (5 atoms, 150 k-points, 7 steps): 8 s on 4 vCPUs (Intel Xeon).", "r²SCAN single point with band energies, 2 runs (5 atoms, 128 k-points): 5 s (bands at 29 k-points) and 7 s (bands at 109 k-points) on 4 vCPUs (Intel Xeon).", "Together these used 3.4 vCPU-minutes."]}}